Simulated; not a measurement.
{"formula": "LiTlPo", "space_group": "P4/nmm", "property": "spin–orbit splittings at the band edges", "method": {"name": "r²SCAN with spin–orbit coupling", "program": "dft", "known_error": "In our tests on 11 semiconductors with no atom heavier than tellurium, r²SCAN's split-off energies were typically 5% under the measured ones (in Carrier and Wei, arXiv:cond-mat/0403409), while its gaps are usually too narrow, and its spin splittings have had only one test against measurement (Sakano et al., arXiv:1205.3005)."}, "notes": ["The bands, and so the gap, were made self-consistent with spin–orbit coupling, with no atom moved.", "The crystal has an inversion, which with time reversal keeps every level twofold, so no band's spins are split.", "Coordinates of k are in the reciprocal axes of the conventional cell.", "The remaining notes are on the crystal's structure and ground state.", "Nearly all the compounds of Po from which the hull is built are copies of like elements' compounds, so a missing competing phase is likelier than usual.", "The ground state's two gaps alone don't show whether spin–orbit coupling has inverted the bands.", "Without spin–orbit coupling, the gap in r²SCAN+rVV10 of a compound of Pb, Bi or Po can be far wider than the real one, as it is in PbTe and Bi₂Te₃.", "With spin–orbit coupling a gap in r²SCAN+rVV10 is usually too narrow, unless the bands are inverted, so it needn't be nearer the real one than the gap without."], "caution": "Some of these results are doubtful; see the notes after them.", "values": {"r²SCAN_gap_without_the_coupling_eV": 1.03, "r²SCAN_gap_with_the_coupling_eV": 0.64, "valence_top_at": "near k = (0.39, 0, 0)", "conduction_bottom_at": "near k = (0.31, 0.31, 0.5)", "valence_spin_splitting_meV": 0, "valence_spin_splitting_coefficient_α_eV_Å": 0, "conduction_spin_splitting_meV": 0, "conduction_spin_splitting_coefficient_α_eV_Å": 0}, "structure": {"origin_choice": 2, "cell": {"a": 4.886, "c": 7.477}, "sites": [["Li", "2a", 0.75, 0.25, 0], ["Tl", "2c", 0.25, 0.25, 0.3328], ["Po", "2c", 0.25, 0.25, 0.7862]], "relaxed_in": "r²SCAN+rVV10", "starting_structure": "a guess, made by putting other elements into another crystal's structure, with its cell estimated from like compounds, by learned potentials and a fit to DFT's volumes"}, "ground_state": {"method": "r²SCAN+rVV10", "program": "dft", "energy_above_hull_meV_per_atom": 8, "magnetic_order": "none"}, "notes_on_the_results": {"notes": ["In so narrow a gap the coupling may have inverted the bands, which this calculation doesn't check.", "Without the coupling, neither edge is a threefold level that lies clear of the other bands, so no split-off energy is given."]}, "run_times": {"this_property": ["r²SCAN single point, 2 runs (6 atoms): 2 s (75 k-points) and 4 s (216 k-points) on 4 vCPUs (AMD EPYC).", "r²SCAN single point with band energies, 4 runs (6 atoms, 75 k-points): from 4 s (bands at 41 k-points) to 9 s (bands at 44 k-points) on 4 vCPUs, summing to 23 s.", "r²SCAN+SOC single point with band energies (6 atoms, 75 k-points, with a search for the band edges over many further k-points): 76 s on 16 vCPUs (Intel Xeon).", "Together these used 22 vCPU-minutes."]}}